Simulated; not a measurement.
{"formula": "Y2NiAuAl4", "space_group": "Amm2", "property": "relaxed structure and formation energy", "method": {"name": "r²SCAN", "program": "our DFT code", "known_error": "On alloys and other crystals with few anions or none in our tests, it missed measured formation enthalpies by 0.05 eV per atom and volumes by 1.5% on average. Its competing phases and elements may have used any of our builds. Put on one zero, their energies agreed within 0.13 meV per atom in nine of ten, but about one magnetic run in fifty ended in another state."}, "notes": ["A learned potential took the relaxation's first steps, and DFT finished it. No distortion of lower symmetry was looked for, except any that an order of spins or orbitals brings, so the crystal may be unstable against one.", "The values with spin–orbit coupling rest on a further run, with no atom moved. All the others leave it out. In our tests on six compounds, our DFT code and VASP differed by 0.01 eV per atom on average in the coupling's effect on the formation energy.", "The hull is built from a list of measured and predicted phases of these elements, in the same method. Most of those were relaxed by a learned potential and then loosely by DFT, which in a few left the potential's cell as it was.", "In our tests the cohesive energies of 22 transition metals missed by 0.4 eV per atom on average, and a compound carries its elements' errors in proportion.", "The states at the Fermi level are averaged over about 0.1 eV.", "A label such as Y1 counts that element's sites, in the structure's order.", "The formation energy is relative to hcp Y (ferromagnetic in r²SCAN, unlike the real metal; the moments lower that metal by about 40 meV per Y atom), ferromagnetic fcc Ni, fcc Au and fcc Al.", "Our list of phases has no other structure of this formula, so none was compared."], "structure": {"cell": {"a": 6.865, "b": 4.219, "c": 10.277}, "sites": [["Y", "2a", 0, 0, 0], ["Y", "2b", 0.5, 0, 0.1352], ["Ni", "2a", 0, 0, 0.2754], ["Au", "2b", 0.5, 0, 0.8532], ["Al", "4c", 0.1865, 0, 0.7121], ["Al", "4c", 0.2914, 0, 0.4152]], "relaxed_in": "r²SCAN", "before_relaxation": {"source": "a calculated one from the Open Quantum Materials Database", "space_group": "Amm2", "cell": {"a": 6.88, "b": 4.259, "c": 10.262}, "sites": [["Y", "2a", 0, 0, 0], ["Y", "2b", 0.5, 0, 0.139], ["Ni", "2a", 0, 0, 0.2771], ["Au", "2b", 0.5, 0, 0.8554], ["Al", "4c", 0.1873, 0, 0.7094], ["Al", "4c", 0.291, 0, 0.4223]]}}, "values": {"formation_energy_eV_per_atom": -0.692, "energy_above_hull_meV_per_atom": 33, "cohesive_energy_eV_per_atom": 4.53, "band_gap_eV": 0.0, "states_at_fermi_level_per_eV_per_atom": 0.22, "unenhanced_sommerfeld_coefficient_mJ_per_K2_per_mol_of_atoms": 0.51, "density_g_per_cm3": 6.04, "volume_Å3_per_atom": 18.6, "magnetic_order": "none", "formation_energy_with_spin_orbit_eV_per_atom": -0.708, "band_gap_with_spin_orbit_eV": 0.0, "states_at_fermi_level_with_spin_orbit_per_eV_per_atom": 0.22, "dimensions_of_bonding": 3, "is_polar": true, "nearest_neighbours_Å": {"Ni–Al": 2.46, "Au–Al": 2.6, "Y–Ni": 2.83, "Y–Au": 2.9}, "neighbours": {"Y1": "3 Ni (1 at 2.83 and 2 at 3.13 Å), 10 Al (4 at 3.04, 2 at 3.22 and 4 at 3.29 Å) and 2 Y at 3.70 Å", "Y2": "3 Au (1 at 2.90 and 2 at 3.08 Å), 10 Al (4 at 3.12, 2 at 3.21 and 4 at 3.41 Å) and 2 Y at 3.70 Å", "Ni": "6 Al (2 at 2.46 and 4 at 2.55 Å) and 3 Y (1 at 2.83 and 2 at 3.13 Å)", "Au": "6 Al (2 at 2.60 and 4 at 2.63 Å) and 3 Y (1 at 2.90 and 2 at 3.08 Å)", "Al1": "2 Ni at 2.55 Å, 4 Al (1 at 2.56, 2 at 3.05 and 1 at 3.14 Å), 1 Au at 2.60 Å and 5 Y (2 at 3.12, 1 at 3.22 and 2 at 3.29 Å)", "Al2": "1 Ni at 2.46 Å, 2 Au at 2.63 Å, 4 Al (1 at 2.86, 2 at 3.05 and 1 at 3.14 Å) and 5 Y (2 at 3.04, 1 at 3.21 and 2 at 3.41 Å)"}, "lowest_mixture_of_other_formulas": [{"formula": "YNiAl3", "space_group": "Pnma", "share_of_atoms": 0.625, "formation_energy_eV_per_atom": -0.63, "structure_is_from": "the Materials Project"}, {"formula": "YAuAl", "space_group": "Pnma", "share_of_atoms": 0.375, "formation_energy_eV_per_atom": -0.885, "structure_is_from": "the Materials Project"}], "energy_above_that_mixture_meV_per_atom": 33}, "notes_on_the_results": {"notes": ["No lower state came from starting with parallel spins."]}, "run_times": {"relaxation_and_ground_state": ["The learned potential PET-OMat, first guess at the structure, which DFT may not use (8 atoms): 8 s on 4 vCPUs (Intel Xeon).", "Our DFT code, r²SCAN single point, 5 runs (8 atoms): from 12 s (240 k-points, light settings) to 25 s (576 k-points) on 4 vCPUs (AMD EPYC), summing to 89 s.", "Our DFT code, r²SCAN relaxation, 2 runs (8 atoms): 11 s (300 k-points, 6 steps) and 13 s (576 k-points, 4 steps) on 16 vCPUs (AMD EPYC).", "Our DFT code, r²SCAN single point with band energies (8 atoms, 288 k-points, bands at 261 k-points): 13 s on 16 vCPUs (AMD EPYC).", "Our DFT code, r²SCAN single point with density of states (8 atoms, 144 k-points, 1,152-point k-mesh for the density of states): 8 s on 16 vCPUs (AMD EPYC).", "Our DFT code, r²SCAN+SOC single point with density of states (8 atoms, 144 k-points, 1,152-point k-mesh for the density of states): 24 s on 16 vCPUs (AMD EPYC).", "Together these used 25 vCPU-minutes."]}}